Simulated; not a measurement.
{"formula": "ScMg5Rh6", "space_group": "Cmmm", "property": "relaxed structure and formation energy", "method": {"name": "r²SCAN", "program": "dft", "known_error": "On alloys and other crystals with few anions or none in our tests, it missed measured formation enthalpies by 0.05 eV per atom and volumes by 1.5% on average. Its competing phases and elements may have used any of our builds. Put on one zero, their energies agreed within 0.13 meV per atom in nine of ten, but about one magnetic run in fifty ended in another state."}, "notes": ["A learned potential took the relaxation's first steps, and DFT finished it. No distortion of lower symmetry was looked for, except any that an order of spins or orbitals brings, so the crystal may be unstable against one.", "The hull is built from a list of measured and predicted phases of these elements, in the same method. Most of those were relaxed by a learned potential and then loosely by DFT, which in a few left the potential's cell as it was.", "In our tests the cohesive energies of 22 transition metals missed by 0.4 eV per atom on average, and a compound carries its elements' errors in proportion.", "The states at the Fermi level are averaged over about 0.1 eV.", "A label such as Mg1 counts that element's sites, in the structure's order.", "The formation energy is relative to hcp Sc (ferromagnetic in r²SCAN, unlike the real metal; the moments lower that metal by about 40 meV per Sc atom), hcp Mg and fcc Rh.", "Our list of phases has no other structure of this formula, so none was compared."], "structure": {"cell": {"a": 4.397, "b": 13.169, "c": 6.225}, "sites": [["Sc", "2a", 0, 0, 0], ["Mg", "2d", 0, 0, 0.5], ["Mg", "4i", 0, 0.3313, 0], ["Mg", "4j", 0, 0.333, 0.5], ["Rh", "4l", 0, 0.5, 0.2519], ["Rh", "8n", 0, 0.1664, 0.2508]], "relaxed_in": "r²SCAN", "before_relaxation": {"source": "a calculated one from the Alexandria database", "space_group": "Cmmm", "cell": {"a": 4.425, "b": 13.239, "c": 6.313}, "sites": [["Sc", "2a", 0, 0, 0], ["Mg", "2d", 0, 0, 0.5], ["Mg", "4i", 0, 0.3318, 0], ["Mg", "4j", 0, 0.3332, 0.5], ["Rh", "4l", 0, 0.5, 0.2515], ["Rh", "8n", 0, 0.1667, 0.2506]]}}, "values": {"formation_energy_eV_per_atom": -0.604, "energy_above_hull_meV_per_atom": 0, "cohesive_energy_eV_per_atom": 4.37, "band_gap_eV": 0.0, "states_at_fermi_level_per_eV_per_atom": 0.42, "unenhanced_sommerfeld_coefficient_mJ_per_K2_per_mol_of_atoms": 1.0, "density_g_per_cm3": 7.22, "volume_Å3_per_atom": 15.02, "magnetic_order": "none", "dimensions_of_bonding": 3, "is_polar": false, "nearest_neighbours_Å": {"Mg–Rh": 2.67, "Sc–Rh": 2.69}, "neighbours": {"Sc": "8 Rh (4 at 2.69 and 4 at 2.70 Å) and 6 Mg (2 at 3.11 and 4 at 3.13 Å)", "Mg1": "8 Rh at 2.69 Å, 4 Mg at 3.11 Å and 2 Sc at 3.11 Å", "Mg2": "8 Rh (2 at 2.67, 4 at 2.70 and 2 at 2.72 Å), 4 Mg (2 at 3.07 and 2 at 3.11 Å) and 2 Sc at 3.13 Å", "Mg3": "8 Rh at 2.69 Å and 6 Mg (2 at 3.10 and 4 at 3.11 Å)", "Rh1": "6 Mg (4 at 2.69 and 2 at 2.72 Å), 2 Sc at 2.70 Å and 6 Rh (1 at 3.09, 4 at 3.10 and 1 at 3.14 Å)", "Rh2": "7 Mg (1 at 2.67, 4 at 2.69 and 2 at 2.70 Å), 1 Sc at 2.69 Å and 6 Rh (3 at 3.10, 2 at 3.11 and 1 at 3.12 Å)"}, "lowest_mixture_of_other_formulas": [{"formula": "ScMg3Rh4", "space_group": "R-3m", "share_of_atoms": 0.667, "formation_energy_eV_per_atom": -0.669, "structure_is_from": "Alexandria"}, {"formula": "MgRh", "space_group": "Pm-3m", "share_of_atoms": 0.333, "formation_energy_eV_per_atom": -0.467, "structure_is_from": "the Materials Project"}], "energy_above_that_mixture_meV_per_atom": -3}, "notes_on_the_results": {"notes": ["The relaxed crystal is itself among the listed phases, one from Alexandria.", "No lower state came from starting with parallel spins."]}, "run_times": {"relaxation_and_ground_state": ["The learned potential PET-MAD, first guess at the structure, which DFT may not use (12 atoms): 11 s on 4 vCPUs (AMD EPYC).", "r²SCAN single point, 5 runs (12 atoms): from 10 s (200 k-points, light settings) to 23 s (480 k-points) on 4 vCPUs (AMD EPYC), summing to 79 s.", "r²SCAN relaxation (12 atoms, 192 k-points, 4 steps): 8 s on 16 vCPUs (AMD EPYC).", "r²SCAN single point with band energies (12 atoms, 270 k-points, bands at 204 k-points): 13 s on 16 vCPUs (AMD EPYC).", "Together these used 12 vCPU-minutes."]}}